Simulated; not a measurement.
{"material": "amorphous Al₄₃Ge₂₉P₁₉Si₉ oxide", "family": "silicate glasses and oxynitrides", "design": {"base": "Al", "second": "Si", "second_percent": 9, "third": "Ge", "third_percent": 29, "fourth": "P", "fourth_percent": 19, "nitrogen": 0}, "nominal_atomic_percent": {"Al": 14.93, "Ge": 10.07, "O": 65.28, "P": 6.6, "Si": 3.12}, "method": "One cell of this glass, which learned potentials quenched from the melt and DFT then relaxed. One cell's values scatter about the glass's. Springs kept the hot anions from pairing. So fast a quench leaves more disorder than a real glass has, and the composition may really crystallise or unmix. VASP then calculated the cells in r²SCAN+rVV10 at one k-point, without spin. A cell counts as relaxed if no force is over 0.15 eV/Å. A learned potential proposes how the ions follow a strain or a field, and directions in which it slides are pinned. That can leave one cell's modulus a fifth too high. The moduli are Voigt's averages, an upper bound. Neighbours are counted within 1.32 times the cation's usual distance to its three nearest anions, and their means are over the cations. The mean bond length averages each kind of bond's median. The formation energy is from the elements' crystals and molecules, whose runs had their own cutoff and k-meshes, with no correction. The electrons' responses are plain r²SCAN's. The spectrum is of independent electrons on a finer mesh, with the empty bands raised by HSE06's shift. Tauc's line is fitted where α is 30,000 to 200,000 per cm, and no gap is given where it ends well below the cells' lowest transitions. The index is at 633 nm, from ε∞ in a finite field, with that spectrum's dispersion.", "check_against_measurements": {"summary": "Against measurements on dense films and bulk glasses of oxides and oxynitrides, this method's mean error, and its root-mean-square error in a change, were: density 1% low and 5% (45 cases); Young's modulus 18% low and 21% (29 cases); index 1% high and 3% (34 cases); dielectric constant κ 3% low and 37% (76 cases); Tauc gap 13% low and 23% (31 cases, and 1 with no value). Over amorphous materials of all sorts, they were 1% high and 2% for 50 bond lengths, and 1% high and 13% for 53 coordination numbers. No formation energy or thermal conductivity was compared.", "properties": {"density": {"bar": "met", "least_change_taken_as_resolved": "12%"}, "Young's modulus": {"bar": "missed, with an error in a change of 21% (23% among films), against a bar of 11% and 64% for predicting no change", "least_change_taken_as_resolved": "26%"}, "refractive index": {"bar": "missed, with an error in a change of 4.1% among films, against a bar of 3.5% and 19% for predicting no change", "least_change_taken_as_resolved": "7%"}, "dielectric constant κ": {"bar": "missed, with an error in a change of 37% (45% among films), against a bar of 15% and 90% for predicting no change", "least_change_taken_as_resolved": "45%"}, "Tauc gap": {"bar": "missed, with an error in a change of 23%, against a bar of 9% and 39% for predicting no change", "least_change_taken_as_resolved": "26%"}, "mean bond length": {"bar": "missed, with an error in a change of 2.7% among films, against a bar of 2% and 22% for predicting no change", "least_change_taken_as_resolved": "4%"}, "mean coordination number": {"bar": "missed, with an error in a change of 13% (15% among films), against a bar of 10% and 69% for predicting no change", "least_change_taken_as_resolved": "17%"}}}, "atoms_in_the_cell": {"Al": 15, "Ge": 10, "O": 66, "P": 7, "Si": 3}, "density_g_per_cm3": 2.958, "youngs_modulus_gpa": 56.951, "mean_coordination": 4.229, "mean_bond_length_angstrom": 1.718, "formation_energy_ev_per_atom": -2.54, "static_dielectric_constant": 6.087, "refractive_index": 1.576, "tauc_gap_ev": 4.178, "bulk_modulus_gpa": 51.676, "shear_modulus_gpa": 21.633, "electronic_dielectric_constant": 2.447, "hse06_gap_between_levels_at_gamma_ev": 4.386, "failures": [], "structure_from_the_learned_potential": {"cubic_cell_side_angstrom": 11.156, "positions_angstrom": {"Al": [[1.2, 9.217, 7.727], [7.358, 7.956, 6.656], [9.198, 3.37, 4.933], [2.37, 7.267, 0.345], [0.686, 1.618, 4.394], [7.801, 0.9, 9.73], [7.867, 1.349, 6.44], [9.076, 9.437, 8.328], [4.991, 0.519, 11.116], [10.843, 10.842, 9.825], [6.237, 5.232, 1.711], [3.315, 5.535, 5.473], [8.979, 5.541, 10.126], [10.524, 6.8, 7.148], [7.77, 0.887, 3.352]], "Ge": [[0.723, 4.174, 5.962], [10.172, 10.55, 5.89], [8.488, 9.168, 3.56], [7.559, 6.02, 4.619], [1.184, 1.329, 7.477], [10.236, 0.858, 1.677], [5.907, 10.487, 5.297], [6.113, 9.245, 9.649], [7.547, 3.595, 7.95], [3.129, 10.785, 9.14]], "O": [[4.862, 10.355, 1.155], [8.046, 7.822, 4.583], [2.787, 10.644, 2.535], [4.109, 1.69, 2.706], [6.524, 5.444, 3.434], [1.831, 9.264, 6.091], [1.577, 9.91, 9.302], [9.108, 7.956, 7.168], [4.415, 10.758, 4.466], [9.691, 4.193, 10.996], [8.616, 1.68, 4.662], [2.62, 6.969, 6.249], [3.426, 0.686, 10.431], [5.048, 3.911, 2.157], [4.435, 9.588, 9.033], [9.06, 10.945, 9.35], [7.176, 10.401, 3.901], [7.491, 1.829, 8.272], [7.297, 8.986, 8.365], [7.209, 9.052, 0.016], [6.312, 11.114, 10.061], [3.42, 6.63, 10.257], [7.025, 6.27, 6.269], [2.007, 7.917, 3.971], [6.592, 7.071, 1.512], [10.956, 3.108, 4.819], [8.754, 0.069, 2.173], [3.771, 4.53, 6.782], [10.294, 8.968, 9.714], [8.55, 3.11, 6.576], [5.755, 7.459, 9.866], [5.549, 1.958, 0.698], [8.636, 10.901, 6.631], [9.574, 2.585, 1.74], [8.951, 4.987, 4.47], [6.039, 8.984, 6.052], [0.195, 0.914, 2.953], [10.964, 0.22, 0.294], [4.173, 8.532, 2.685], [1.453, 2.951, 7.011], [8.217, 2.13, 10.9], [0.753, 7.206, 10.956], [5.413, 5.352, 0.026], [0.201, 0.723, 5.903], [2.717, 6.512, 1.843], [4.102, 6.278, 4.136], [9.975, 9.814, 4.318], [8.563, 6.898, 0.014], [0.747, 7.585, 8.201], [5.997, 3.815, 7.191], [0.197, 7.43, 5.627], [6.532, 2.011, 2.963], [8.658, 8.477, 1.94], [10.749, 9.86, 7.399], [0.178, 1.079, 8.816], [4.207, 3.078, 8.87], [10.107, 6.372, 9.106], [7.632, 4.144, 1.192], [6.268, 0.875, 5.944], [2.372, 1.341, 4.53], [10.726, 5.091, 6.833], [2.665, 0.362, 7.564], [1.88, 4.772, 4.871], [4.976, 5.513, 8.686], [2.796, 8.995, 0.646], [7.812, 4.789, 9.101]], "P": [[1.654, 7.854, 5.473], [3.646, 9.632, 1.723], [4.651, 4.117, 7.947], [8.739, 3.281, 0.621], [7.694, 7.842, 0.845], [4.876, 6.223, 10.083], [5.326, 2.45, 2.126]], "Si": [[3.28, 7.19, 3.153], [3.42, 0.559, 3.656], [11.098, 7.546, 9.662]]}}, "structure_relaxed_by_dft": {"cubic_cell_side_angstrom": 11.178, "positions_angstrom": {"Al": [[1.191, 9.247, 7.737], [7.381, 7.976, 6.663], [9.213, 3.378, 4.953], [2.383, 7.296, 0.345], [0.683, 1.626, 4.409], [7.816, 0.898, 9.744], [7.877, 1.357, 6.457], [9.095, 9.461, 8.33], [5.013, 0.507, 11.134], [10.845, 10.862, 9.846], [6.25, 5.237, 1.7], [3.318, 5.547, 5.483], [9.003, 5.557, 10.147], [10.541, 6.821, 7.154], [7.778, 0.894, 3.374]], "Ge": [[0.725, 4.18, 5.991], [10.186, 10.578, 5.894], [8.495, 9.203, 3.556], [7.575, 6.04, 4.621], [1.19, 1.326, 7.5], [10.241, 0.852, 1.691], [5.911, 10.51, 5.318], [6.135, 9.251, 9.66], [7.56, 3.602, 7.975], [3.147, 10.792, 9.15]], "O": [[4.873, 10.372, 1.158], [8.054, 7.851, 4.587], [2.803, 10.674, 2.535], [4.136, 1.697, 2.731], [6.542, 5.464, 3.425], [1.827, 9.272, 6.104], [1.59, 9.92, 9.312], [9.134, 7.979, 7.166], [4.419, 10.777, 4.477], [9.7, 4.194, 11.015], [8.629, 1.689, 4.679], [2.622, 6.979, 6.254], [3.451, 0.675, 10.441], [5.068, 3.91, 2.15], [4.457, 9.592, 9.036], [9.075, 10.968, 9.355], [7.177, 10.431, 3.92], [7.514, 1.827, 8.285], [7.327, 8.991, 8.378], [7.226, 9.054, 0.011], [6.334, 11.127, 10.079], [3.445, 6.66, 10.292], [7.047, 6.286, 6.281], [2.015, 7.933, 3.986], [6.603, 7.075, 1.489], [10.97, 3.111, 4.852], [8.767, 0.047, 2.211], [3.799, 4.553, 6.788], [10.32, 8.993, 9.719], [8.551, 3.125, 6.589], [5.778, 7.457, 9.869], [5.55, 1.947, 0.708], [8.647, 10.926, 6.64], [9.555, 2.576, 1.739], [8.967, 4.995, 4.485], [6.055, 9.007, 6.081], [0.175, 0.93, 2.97], [10.958, 0.215, 0.299], [4.178, 8.557, 2.696], [1.452, 2.956, 7.045], [8.229, 2.136, 10.905], [0.77, 7.227, 10.96], [5.423, 5.361, 0.021], [0.205, 0.728, 5.919], [2.722, 6.541, 1.847], [4.11, 6.293, 4.147], [9.99, 9.827, 4.328], [8.59, 6.909, 0.02], [0.739, 7.611, 8.206], [6.004, 3.819, 7.228], [0.203, 7.436, 5.633], [6.557, 2.02, 2.956], [8.662, 8.484, 1.939], [10.763, 9.887, 7.406], [0.188, 1.069, 8.846], [4.185, 3.084, 8.868], [10.122, 6.396, 9.122], [7.636, 4.143, 1.17], [6.277, 0.882, 5.963], [2.367, 1.346, 4.533], [10.756, 5.108, 6.865], [2.672, 0.351, 7.571], [1.883, 4.771, 4.889], [4.966, 5.511, 8.715], [2.808, 9.018, 0.656], [7.833, 4.799, 9.126]], "P": [[1.654, 7.865, 5.484], [3.659, 9.656, 1.732], [4.652, 4.124, 7.961], [8.745, 3.282, 0.609], [7.712, 7.85, 0.841], [4.89, 6.235, 10.101], [5.343, 2.45, 2.131]], "Si": [[3.288, 7.21, 3.162], [3.427, 0.564, 3.668], [11.122, 7.565, 9.674]]}}, "run_times": ["melt and quench on the learned potential PET-MAD-S 1.6 (with VASP's single points, to correct its pressure), 6 runs (98 to 103 atoms): 7,065 to 11,430 s each on 4 vCPUs (AMD EPYC).", "r²SCAN+rVV10 relaxation in VASP, 6 runs (98 to 103 atoms): 486 to 779 s each on 16 vCPUs (AMD EPYC, Intel Xeon).", "r²SCAN response to a field in VASP, 4 runs (101 to 103 atoms): 1,489 to 2,395 s each on 16 vCPUs (AMD EPYC, Intel Xeon).", "r²SCAN+rVV10 force constants in VASP, 4 runs (101 to 103 atoms): 1,213 to 1,364 s each on 16 vCPUs (AMD EPYC, Intel Xeon).", "r²SCAN+rVV10 elastic constants in VASP, 5 runs (98 to 103 atoms): 1,614 to 2,732 s each on 16 vCPUs (AMD EPYC).", "HSE06 levels in VASP, 4 runs (101 to 103 atoms): 233 to 321 s each on 16 vCPUs (AMD EPYC, Intel Xeon).", "r²SCAN optical spectrum in VASP, 4 runs (101 to 103 atoms): 643 to 957 s each on 16 vCPUs (AMD EPYC, Intel Xeon).", "r²SCAN response to a field in VASP (again, by damped steps, as the Born charges had missed their sum rule), 2 runs (101 to 103 atoms): 2,344 to 3,270 s each on 16 vCPUs (AMD EPYC, Intel Xeon).", "r²SCAN+rVV10 elastic constants in VASP, with no result: 1,780 s on 16 vCPUs (AMD EPYC)."]}